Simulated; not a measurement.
{"formula": "RbLiBeF4", "space_group": "P6_3", "property": "band gap", "method": {"name": "HSE06, without phonons or spin–orbit coupling, but for the values that name the coupling", "program": "dft"}, "notes": ["HSE06's band edges were sought on its k-mesh, at points where the ground state's bands lie at or near their edges, and where its own levels pointed to a narrower gap. So a place that symmetry doesn't fix is usually taken from those bands, and is only rough.", "Coordinates of k are in the reciprocal axes of the conventional cell."], "values": {"band_gap_eV": 9.2, "gap_type": "indirect", "valence_top_at": "near k = (0, 0, 0.3)", "conduction_bottom_at": "Γ", "least_direct_gap_eV": 9.24, "least_direct_gap_at": "near k = (0, 0, 0.04)", "band_gap_with_spin_orbit_eV": 9.19}, "structure": {"cell": {"a": 5.143, "c": 8.765}, "sites": [["Rb", "2a", 0, 0, 0], ["Li", "2b", "1/3", "2/3", 0.1921], ["Be", "2b", "1/3", "2/3", 0.8037], ["F", "2b", "1/3", "2/3", 0.9816], ["F", "6c", 0.0366, 0.6436, 0.7482]], "relaxed_in": "r²SCAN", "starting_structure": "a calculated one, made by putting other elements into a structure from the Materials Project or the Crystallography Open Database and relaxing it with the learned potential PET-OMat"}, "ground_state": {"method": "r²SCAN", "program": "dft", "energy_above_hull_meV_per_atom": 0, "band_gap_eV": 7.81, "magnetic_order": "none"}, "notes_on_the_results": {"notes": ["At their nearest, the two edges' k-points lie 0.22 Å⁻¹ apart.", "The gap with spin–orbit coupling is HSE06's, less the 0.01 eV that the coupling takes from the gap in r²SCAN on this structure."], "on_the_method": {"known_error": "In our tests on 19 halides to which it gave over 6 eV, HSE06 was 2 eV narrower than the measured gap on average."}}, "run_times": {"this_property": ["HSE06 single point with band energies (14 atoms, 48 k-points, bands at 6 k-points): 20 s on 16 vCPUs (Intel Xeon).", "r²SCAN+SOC single point with band energies (14 atoms, 75 k-points, with a search for the band edges over many further k-points): 18 s on 16 vCPUs (AMD EPYC).", "Together these used 10 vCPU-minutes.", "Of these, the runs added for a study of the band edges with spin–orbit coupling (methods run: r²SCAN+SOC) used 4.8 vCPU-minutes.", "A calculation may also rest on runs that weren't added for it."]}}